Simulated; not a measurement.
{"formula": "Rb2WBr6", "space_group": "C2/m", "property": "orbital make-up of the electronic states", "method": {"name": "r²SCAN+U+rVV10 (U = 3 eV on W), with Löwdin's projections of the states", "program": "our DFT code", "known_error": "In our tests on eleven compounds of Cr to Ni, VASP's U, which acts on other orbitals than our DFT code's, gave the d states 1 to 9 points more of the valence edge, in one made the lowest empty state another band's, and moved the d states' centre up by up to 0.4 eV and the anion's p down by up to 0.6 in the five where those were compared, while another choice of orbitals often changes a share by 10 to 60% of itself."}, "notes": ["Our DFT code projects the states on free atoms' orbitals, made orthogonal by Löwdin's method, and our own script averages over energy, so counts and shares are approximate.", "A shell's centre is the mean energy of the middle 80% of its filled states, over all its element's atoms, and its marks are the means around their 10% and 90% points. Its count includes its share of the bonds, so a formally empty shell has one too.", "Energies are from the valence-band top, and states are counted down to −17 eV. A shell may have gaps between its marks, so its centre is a mean and needn't be a level. Weight in a distant band can pull a mark far out, and the centre too.", "The U lowers the filled states of the shell that it acts on and raises the empty ones, so these figures depend on its size.", "The shares of the highest filled and the lowest empty state are means over any states that are degenerate with them. Those within 0.3 eV can differ, since a flatter band nearby can outweigh that state.", "The rest of the states lies in shells that aren't named, such as most elements' outer s, or in no orbital, as between the atoms. Most metals' empty p shells aren't projected on, so their neighbours' counts and shares take in part of that weight.", "These states are calculated without spin–orbit coupling, which would split Br 4p, Rb 4p and W 5d.", "The remaining notes are on the crystal's structure and ground state.", "The magnetic orders were compared without spin–orbit coupling, which is strong on W, and can change which is lowest.", "r²SCAN+U+rVV10 can choose the wrong magnetic order, or give one to a crystal that really has none.", "With a U, an order of the d orbitals can distort a crystal far more than it really does."], "caution": "The crystal's structure or ground state is in some doubt; see the notes after the results.", "values": {"filled_shells": {"Rb 4p": {"electrons_per_atom": 6.0, "centre_eV": -9.72, "lower_mark_eV": -9.8, "upper_mark_eV": -9.7}, "W 5d": {"electrons_per_atom": 4.3, "centre_eV": null, "lower_mark_eV": null, "upper_mark_eV": -0.2}, "Br 4p": {"electrons_per_atom": 5.5, "centre_eV": -1.97, "lower_mark_eV": -3.8, "upper_mark_eV": -0.7}}, "shares_within_0.3_eV_of_the_valence_band_top_percent": {"Br 4p": 60, "W 5d": 38, "the rest": 2}, "shares_within_0.3_eV_of_the_conduction_band_bottom_percent": {"W 5d": 74, "Br 4p": 24, "the rest": 3}, "shares_of_the_highest_filled_state_percent": {"Br 4p": 61, "W 5d": 37, "the rest": 2}, "shares_of_the_lowest_empty_state_percent": {"W 5d": 76, "Br 4p": 21, "the rest": 3}}, "structure": {"cell": {"a": 12.842, "b": 7.371, "c": 7.375, "beta": 124.73}, "sites": [["Rb", "4i", 0.2499, 0, 0.7493], ["W", "2a", 0, 0, 0], ["Br", "4i", 0.2426, 0, 0.2425], ["Br", "8j", 0.0002, 0.2444, 0.7558]], "relaxed_in": "r²SCAN+U+rVV10 (U = 3 eV on W)", "starting_structure": "a measured one from the Crystallography Open Database"}, "ground_state": {"method": "r²SCAN+U+rVV10", "program": "our DFT code", "energy_above_hull_meV_per_atom": 0, "magnetic_order": "antiferromagnetic"}, "notes_on_the_results": {"notes": ["Part of W 5d lies far down, among the s bands, which pull its lower mark down to −6.9 eV, and can pull its centre too, which comes out at −3.11 eV, so neither is given as a value.", "The highest energy at which Rb 4p holds most of the states is −9.64 eV, and the next band begins 4.60 eV above that.", "The remaining notes are on the crystal's structure and ground state.", "The crystal's structure is within 0.1 Å of space group Fm-3m.", "The crystal's relaxation began in space group Fm-3m with 9 atoms in the primitive cell, and didn't keep that symmetry.", "The electrons with a U may settle in several states, and this is the lowest that a search found in this cell.", "The gap in r²SCAN+U+rVV10 may be too narrow, but a U on Mo or W can also open a gap in a crystal that is really a metal."]}, "run_times": {"this_property": ["Our DFT code, r²SCAN+U+rVV10 single point with density of states (18 atoms, 48 k-points, 384-point k-mesh for the density of states, spin-polarised): 85 s on 16 vCPUs (AMD EPYC)."]}}